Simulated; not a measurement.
{"formula": "SrLaRh5As2", "space_group": "P4/mmm", "property": "electric field gradients and quadrupole couplings", "method": {"name": "r²SCAN", "program": "dft", "known_error": "In our tests on 74 crystals, 83 quadrupole couplings of various elements lay typically 10% from the measured ones, and within 25% four times in five, though small ones can be far off."}, "notes": ["The gradients are for atoms at rest. Vzz is the tensor's principal value of largest size. A coupling is the size of eQVzz/h, for the isotope's tabulated quadrupole moment Q (Stone, IAEA, INDC(NDS)-0833, 2021). A site's number counts its element's sites in the structure's order."], "caution": "Some of these results are doubtful; see the notes after them.", "values": {"sites": {"Sr": {"Vzz_1e21_V_per_m2": -7.29, "asymmetry": 0.0, "isotope": "87Sr", "quadrupole_coupling_size_MHz": 53.8, "highest_NQR_line_MHz": 8.96}, "La": {"Vzz_1e21_V_per_m2": -5.41, "asymmetry": 0.0, "isotope": "139La", "quadrupole_coupling_size_MHz": 26.9, "highest_NQR_line_MHz": 5.77}, "Rh1": {"Vzz_1e21_V_per_m2": -9.14, "asymmetry": 0.0}, "Rh2": {"Vzz_1e21_V_per_m2": 2.83, "asymmetry": 0.81}, "As": {"Vzz_1e21_V_per_m2": 13.8, "asymmetry": 0.0, "Vzz_axis": "along c", "isotope": "75As", "quadrupole_coupling_size_MHz": 104, "highest_NQR_line_MHz": 51.8}}}, "structure": {"cell": {"a": 4.236, "c": 9.269}, "sites": [["Sr", "1a", 0, 0, 0], ["La", "1b", 0, 0, 0.5], ["Rh", "1d", 0.5, 0.5, 0.5], ["Rh", "4i", 0, 0.5, 0.272], ["As", "2h", 0.5, 0.5, 0.1579]], "relaxed_in": "r²SCAN", "starting_structure": "a calculated one from the Alexandria database"}, "ground_state": {"method": "r²SCAN", "program": "dft", "energy_above_hull_meV_per_atom": 33, "magnetic_order": "none"}, "notes_on_the_results": {"notes": ["By Löwdin's projections, As's p orbital along the axis of Vzz holds 1.09 electrons, and the two across it 1.19 each on average. These counts move charge from anions to cations, so they compare only between sites with like neighbours, and to about 0.03 electron. In our tests an imbalance of under 0.2 electron followed the gradient poorly.", "At Sr, La, Rh1 and Rh2, a coarser mesh of k-points may change the gradient by up to a quarter, or by 0.04 × 10²¹ V/m² where it is small.", "Where the asymmetry is near 1, Vzz's sign and axis say little."]}, "run_times": {"this_property": ["r²SCAN single point with electric field gradients (9 atoms, 2,352 k-points): 21 s on 16 vCPUs (AMD EPYC).", "r²SCAN single point with electric field gradients (9 atoms, 1,152 k-points): 32 s on 4 vCPUs (AMD EPYC).", "r²SCAN single point (9 atoms, 576 k-points): 30 s on 4 vCPUs (AMD EPYC).", "Together these used 9.7 vCPU-minutes."]}}